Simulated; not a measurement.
{"formula": "Cu3(SeO3)2Cl2", "space_group": "C2/m", "property": "Bader charges", "method": {"name": "r²SCAN+U+rVV10 (U = 3 eV on Cu), with Bader's analysis of the density", "program": "our DFT code", "known_error": "In our tests on over 100 crystals, our DFT code's and VASP's mean charges of an element differed by 0.01 e in the median, and by about 0.3 e at most, in perchlorates, where our DFT code's match a calculation with all the electrons."}, "notes": ["A Bader charge is not an oxidation state: in a salt it's usually smaller, and in an alloy it also counts how the atoms share the space.", "Our own script averages the atoms' charges, and gives any maximum of the density on a bond between two like atoms of a non-metal or metalloid to those atoms.", "The remaining notes are on the crystal's structure and ground state.", "In our tests on ten oxides and oxychlorides of divalent Cu, the gap in r²SCAN with a U missed measured ones by 0.4 eV on average, and was from 1.0 too narrow to 0.4 too wide.", "r²SCAN+U+rVV10 can choose the wrong magnetic order, or give one to a crystal that really has none."], "values": {"mean_charges_e": {"Cu": 1.24, "Se": 2.07, "Cl": -0.62, "O": -1.1}, "mean_basin_volumes_Å3": {"Cu": 10.5, "Se": 15.5, "Cl": 28.5, "O": 12.5}}, "structure": {"cell": {"a": 8.951, "b": 6.189, "c": 7.529, "beta": 111.29}, "sites": [["Cu", "2a", 0, 0, 0], ["Cu", "4i", 0.4226, 0, 0.1712], ["Se", "4i", 0.1575, 0, 0.734], ["Cl", "4i", 0.2889, 0, 0.3711], ["O", "4i", 0.3527, 0, 0.8667], ["O", "8j", 0.0812, 0.1912, 0.8506]], "relaxed_in": "r²SCAN+U+rVV10 (U = 3 eV on Cu)", "starting_structure": "a measured one from the Crystallography Open Database"}, "ground_state": {"method": "r²SCAN+U+rVV10", "program": "our DFT code", "energy_above_hull_meV_per_atom": 6, "magnetic_order": "antiferromagnetic"}, "run_times": {"this_property": ["Our DFT code, r²SCAN+U+rVV10 single point with Bader charges (26 atoms, 96 k-points, spin-polarised): 74 s on 16 vCPUs (AMD EPYC)."]}}